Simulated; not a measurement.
{"formula": "K2Li2TiSe4", "space_group": "I-42m", "property": "Bader charges", "method": {"name": "r²SCAN+rVV10, with Bader's analysis of the density", "program": "our DFT code", "known_error": "In our tests on over 100 crystals, our DFT code's and VASP's mean charges of an element differed by 0.01 e in the median, and by about 0.3 e at most, in perchlorates, where our DFT code's match a calculation with all the electrons."}, "notes": ["A Bader charge is not an oxidation state: in a salt it's usually smaller, and in an alloy it also counts how the atoms share the space.", "Our own script averages the atoms' charges, and gives any maximum of the density on a bond between two like atoms of a non-metal or metalloid to those atoms.", "The remaining notes are on the crystal's structure and ground state.", "The gap in r²SCAN+rVV10 is typically 20 to 30% too narrow, by our tests."], "values": {"mean_charges_e": {"K": 0.83, "Li": 0.89, "Ti": 1.68, "Se": -1.28}, "mean_basin_volumes_Å3": {"K": 23.9, "Li": 4.1, "Ti": 10.9, "Se": 50.0}}, "structure": {"cell": {"a": 6.403, "c": 14.108}, "sites": [["K", "4e", 0, 0, 0.2786], ["Li", "4c", 0, 0.5, 0], ["Ti", "2a", 0, 0, 0], ["Se", "8i", 0.2181, 0.2181, 0.0934]], "relaxed_in": "r²SCAN+rVV10", "starting_structure": "a calculated one, made by putting other elements into a structure from the Materials Project or the Crystallography Open Database and relaxing it with the learned potential PET-OMat"}, "ground_state": {"method": "r²SCAN+rVV10", "program": "our DFT code", "energy_above_hull_meV_per_atom": 70, "magnetic_order": "none"}, "notes_on_the_results": {"notes": ["The basins leave out 8% of the cell, where the density is under 0.001 electrons per bohr³.", "The remaining notes are on the crystal's structure and ground state.", "The crystal lies 70 meV per atom above another structure of this formula, one from our own calculations in space group P2/c."]}, "run_times": {"this_property": ["Our DFT code, r²SCAN+rVV10 single point with Bader charges (9 atoms, 147 k-points): 65 s on 4 vCPUs (Intel Xeon)."]}}